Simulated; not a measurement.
{"formula": "Sc3SbP", "space_group": "Pmmn", "property": "plasma frequency and Fermi velocity", "method": {"name": "r²SCAN", "program": "The DFT code and BoltzTraP2 26.3.1", "known_error": "In our tests on 28 metals, its plasma frequencies missed the measured ones by 13% in the median and were mostly too high, most of all in the magnets Fe and FeSn, at 1.7 and 2.6 times the measured."}, "notes": ["BoltzTraP2 interpolated the bands from 972 irreducible k-points. The sums over the Fermi surface are at 300 K, without spin–orbit coupling. The plasma frequency is Drude's, unscreened. All electrons are taken to have one mean free path λ, which isn't calculated. Correlations that make electrons heavier are left out.", "These are the figures of the magnetic order that is given, and can change much with that order."], "caution": "The crystal's structure or ground state is in some doubt; see the notes after the results.", "structure": {"origin_choice": 2, "cell": {"a": 4.038, "b": 6.217, "c": 8.7}, "sites": [["Sc", "2a", 0.25, 0.25, 0.0862], ["Sc", "4e", 0.25, 0.0045, 0.6601], ["Sb", "2b", 0.25, 0.75, 0.1525], ["P", "2a", 0.25, 0.25, 0.4073]], "relaxed_in": "r²SCAN", "starting_structure": "a calculated one from the Alexandria database"}, "values": {"plasma_frequency_eV": 2.29, "rms_fermi_velocity_1e5_m_per_s": 2.83, "resistivity_times_mean_free_path_1e-16_ohm_m2": 27.5, "lowest_plasma_frequency_eV": 1.56, "highest_plasma_frequency_eV": 2.95, "resistivity_times_mean_free_path_along_best_axis_1e-16_ohm_m2": 16.3, "resistivity_times_mean_free_path_along_worst_axis_1e-16_ohm_m2": 60.3}, "ground_state": {"method": "r²SCAN", "program": "dft", "energy_above_hull_meV_per_atom": 62, "magnetic_order": "antiferromagnetic", "kind_of_order_is_decided_in_this_method": false}, "notes_on_the_results": {"notes": ["The plasma frequency is 2.95 eV along b, 2.16 along a and 1.56 along c, with a root mean square of 2.29. On their own k-mesh, these sums have 0.55 states per eV and atom at the Fermi level.", "The resistivity times λ is 16.3 × 10⁻¹⁶ Ω m² along b, 32.3 along a and 60.3 along c, with a harmonic mean of 27.5.", "The remaining notes are on the crystal's structure and ground state.", "The crystal's relaxation began in space group P2_1/m with 10 atoms in the primitive cell, and ended within 0.03 Å of the higher symmetry of space group Pmmn.", "The magnetic order is undecided, since the lowest states are too close to rank with confidence. DFT often gives a metal weak moments that the real one lacks, so this one's may not be real."]}, "run_times": {"this_property": ["r²SCAN single point with band energies, 8 runs (20 atoms, 192 k-points, spin-polarised): from 48 s (bands at 56 k-points) to 6.5 min (bands at 486 k-points) on 16 vCPUs, summing to 18 min.", "BoltzTraP2, band interpolation and Boltzmann transport, 4 runs (20 atoms, 26 bands): from 5 s (56 irreducible k-points) to 11 s (972 irreducible k-points) on 4 vCPUs (AMD EPYC), summing to 29 s.", "Together these used 4.8 vCPU-hours."]}}